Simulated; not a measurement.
{"material": "amorphous Ta₃₂Zr₃₁Hf₂₅Si₁₂ oxide", "nominal_atomic_percent": {"Hf": 7.91, "O": 68.35, "Si": 3.8, "Ta": 10.13, "Zr": 9.81}, "how_its_cells_were_made": "The learned potential PET-MAD-S 1.6 cooled 6 melts of about 100 atoms (starting temperature 4200 to 4400 K) at 93 to 98 K/ps, with its pressure corrected to DFT's, to 45% of their starting temperature, and then to 300 K in a few ps. VASP, in r²SCAN+rVV10 without spin, then relaxed each glass's atoms and volume at 0 K. Springs kept the hot anions from pairing. So fast a quench leaves more disorder than a real glass has, and the composition may really crystallise or unmix.", "cell": "Number 1 of 6. One cell's values scatter about the glass's.", "atoms_in_the_cell": {"Hf": 8, "O": 69, "Si": 4, "Ta": 10, "Zr": 10}, "structure": {"method": "A learned potential's quench, last relaxed in r²SCAN+rVV10 by our DFT code.", "cubic_cell_side_angstrom": 11.056, "positions_angstrom": {"Hf": [[3.38, 7.23, 7.2], [9.34, 3.15, 2.64], [3.28, 1.83, 1.03], [8.85, 6.57, 7.45], [8.71, 0.39, 9.8], [4.86, 8.05, 1.71], [0.3, 4.18, 7.47], [8.0, 6.6, 2.81]], "O": [[0.78, 2.35, 8.03], [8.57, 0.47, 6.2], [5.13, 7.5, 6.3], [10.02, 10.49, 2.04], [7.26, 1.52, 8.89], [6.04, 3.61, 4.45], [8.04, 7.0, 9.28], [4.64, 1.2, 2.64], [1.45, 5.91, 1.12], [1.04, 10.25, 3.88], [9.45, 2.46, 9.68], [2.08, 5.01, 3.89], [1.48, 8.82, 1.76], [0.1, 8.69, 11.01], [0.58, 4.02, 5.42], [1.9, 1.99, 10.35], [10.38, 4.02, 1.26], [8.18, 8.18, 6.42], [7.94, 4.43, 10.26], [3.8, 9.71, 2.52], [7.28, 5.21, 1.61], [2.85, 3.18, 2.58], [7.07, 6.27, 4.61], [2.38, 1.65, 4.96], [4.51, 3.77, 6.56], [1.68, 5.72, 6.99], [4.16, 5.82, 8.29], [4.61, 8.88, 10.96], [8.76, 2.48, 4.53], [10.31, 11.06, 8.37], [3.38, 7.07, 2.75], [9.01, 4.9, 3.61], [4.99, 10.9, 8.43], [0.19, 9.64, 6.18], [10.76, 0.4, 10.7], [4.75, 6.02, 0.92], [0.1, 2.39, 3.13], [9.43, 3.04, 6.86], [10.28, 6.13, 5.99], [5.8, 3.96, 9.02], [6.81, 2.58, 6.66], [10.25, 6.39, 10.91], [3.11, 3.93, 0.18], [5.09, 1.22, 5.54], [7.38, 0.21, 0.32], [10.97, 1.24, 5.58], [3.33, 8.67, 8.51], [5.43, 2.95, 0.86], [7.76, 2.26, 1.89], [3.21, 3.43, 8.65], [1.92, 0.03, 7.54], [3.21, 10.08, 5.14], [1.79, 0.66, 1.63], [10.12, 8.15, 8.29], [8.69, 9.41, 10.84], [7.56, 5.09, 7.03], [0.57, 7.15, 3.48], [6.87, 7.95, 1.55], [6.69, 10.83, 2.76], [2.11, 10.55, 10.16], [5.41, 8.52, 3.76], [9.8, 5.0, 8.43], [8.0, 8.57, 3.75], [4.58, 0.6, 0.08], [0.94, 4.41, 9.59], [9.49, 7.64, 1.91], [7.88, 10.23, 8.32], [6.27, 10.03, 5.69], [2.28, 7.5, 5.42]], "Si": [[5.47, 2.77, 5.71], [4.48, 4.26, 8.12], [9.48, 1.77, 5.81], [2.25, 3.53, 9.93]], "Ta": [[9.47, 7.93, 10.05], [0.28, 7.33, 1.44], [0.96, 6.09, 5.11], [0.94, 0.73, 8.96], [1.43, 11.0, 5.56], [0.53, 10.47, 1.04], [6.54, 8.16, 5.22], [3.9, 10.05, 9.72], [6.23, 1.23, 1.42], [1.55, 3.01, 4.03]], "Zr": [[9.47, 9.78, 6.95], [6.12, 4.67, 0.13], [4.91, 10.7, 4.03], [2.39, 8.74, 3.67], [7.76, 4.32, 5.18], [6.52, 0.39, 7.27], [10.02, 4.3, 10.47], [7.86, 3.41, 8.46], [8.15, 9.6, 1.94], [3.08, 5.22, 1.94]]}}, "density": {"method": "The volume that VASP's r²SCAN+rVV10 gave after the learned potential's quench.", "known_error": "It was 4% from the measured density (root mean square) in 45 oxide glasses and dense films.", "g_per_cm3": 6.59}, "thermal_conductivity": {"method": "Calculated by the harmonic theory of Allen and Feldman, in r²SCAN+rVV10 without spin, by our plane-wave PAW DFT code. That relaxed the cell's atoms again at its volume, to 0.003 eV/Å, and found its force constants by perturbation theory, at 500 eV and Γ. They were interpolated to 4×4×4 wavevectors, with the long-ranged forces of the Born charges. A mode's diffusivity sums its couplings to the others by the heat flux, and we gave that sum's delta function a Gaussian's standard deviation of 1.1 meV, which is four spacings of the lower half of the modes. The modes have Bose–Einstein statistics, and the structure is frozen at every temperature. Anharmonicity, the long free paths of sound waves, any electrons' heat and a film's interfaces are left out.", "known_error": "It usually reads low, and it failed its check on films. For about 55 bulk oxide glasses at room temperature, it gave a median 0.8 of the measured value, and 0.65 to 1.1 for eight in ten. About a quarter of those were measured as diffusivities, which we multiplied by our own heat capacities. For 19 oxide and nitride films the median was 0.8 too, but that range was 0.5 to 1.6, and it predicted the changes between one laboratory's films no better than assuming none. In–Zn and In–Ga–Zn oxides read 0.45 to 0.75, and no oxide of Hf or Zr could be checked. Other temperatures are nearly unchecked, and the cold values can be much lower still, as Si₃N₄'s was at 100 K.", "at_300_k_w_per_m_k": 0.751, "along_x_y_and_z_at_300_k_w_per_m_k": [0.695, 0.775, 0.784], "by_temperature_w_per_m_k": {"100 K": 0.375, "150 K": 0.516, "200 K": 0.62, "250 K": 0.696, "300 K": 0.751, "400 K": 0.823, "500 K": 0.865, "600 K": 0.89}}, "dielectric_response": {"method": "Perturbation theory in r²SCAN+rVV10 by our DFT code, on a shifted 2×2×2 mesh, with the ions' part from the harmonic modes at Γ. One soft mode can dominate that part in a cell.", "known_error": "These weren't themselves checked against measurements. In 356 oxide cells both constants were a median 2% above those of a method in VASP, whose static constant erred by about 25% against measured oxides. That one was 1.6 to 1.8 times too high for five of nine films with much La or Zr, and only 0.4 to 0.6 of the four highest measured constants, those of Nb₂O₅, SrTa₂O₆, LaLuO₃ and a bismuth borate.", "electronic_dielectric_constant": 4.06, "static_dielectric_constant": 18.0, "mean_born_charges_e": {"Hf": 5.09, "O": -2.39, "Si": 3.49, "Ta": 5.9, "Zr": 5.12}}, "run_times": ["r²SCAN+rVV10 relaxation, perturbation theory with a field and Allen–Feldman sums in our DFT code (101 atoms): 701 s on 16 vCPUs (AMD EPYC)."]}